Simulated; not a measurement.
{"series": "Capture at the levels of C_O–Cu_i in α-quartz SiO₂", "what_changes": "the charge", "about": "These values are gathered from the members' own records, and the series may have further members that aren't given here. A pair of members is compared in the methods that have both. The methods disagree on it if two put it in opposite orders, each by more than any stated margin, and it's otherwise too close to tell if one is within that margin. Signs are counted likewise. A percentage is null where the mean size is within the margin. Agreement between methods doesn't show that they're right.", "quantities": [{"quantity": "the level above the valence band, in eV", "methods_and_checks": ["DFT, in supercells of 120 to 224 sites, with the screened hybrid HSE06, r²SCAN with 1/ε∞ of exact exchange (DD-r²SCAN), the middle-range hybrid HISS and plain r²SCAN. Each has its own band edges and its own curves, along the line between the two charges' minima. A small v is a vacancy. HSE06's levels passed their lab check, missing 55 measured ones, mostly in Si, Ge and GaN, by 0.13 eV on average (10% of the gap), while HISS's and r²SCAN's failed it. HSE06's differences within a host missed by 0.14 eV, nearly their own mean size, its only three in oxides were about 0.4 eV too shallow, and no gate oxide or silicon nitride was checked."], "members": [{"member": "(+2/+1)", "note": "Its own record has further notes.", "HSE06": 0.98, "DD-r²SCAN": 2.87, "HISS": 1.6, "r²SCAN": 0.29}, {"member": "(+1/0)", "note": "Its own record has further notes.", "HSE06": 3.15, "DD-r²SCAN": 5.01, "HISS": 3.82, "r²SCAN": 2.3}], "agreement": {"margin": 0.03, "all methods": {"on_each_member's_sign": {"disagree": 0}, "on_each_pair's_order": {"disagree": 0}}, "DD-r²SCAN against HSE06": {"on_each_member's_sign": {"disagree": 0}, "on_each_pair's_order": {"disagree": 0}, "mean_difference": 1.88, "mean_absolute_difference_as_percent_of_the_mean_size": 90.8, "mean_absolute_difference_in_changes_between_members_as_percent_of_their_mean_size": 1.4}, "HISS against HSE06": {"on_each_member's_sign": {"disagree": 0}, "on_each_pair's_order": {"disagree": 0}, "mean_difference": 0.645, "mean_absolute_difference_as_percent_of_the_mean_size": 31.2, "mean_absolute_difference_in_changes_between_members_as_percent_of_their_mean_size": 2.3}, "r²SCAN against HSE06": {"on_each_member's_sign": {"disagree": 0}, "on_each_pair's_order": {"disagree": 0}, "mean_difference": -0.77, "mean_absolute_difference_as_percent_of_the_mean_size": 37.3, "mean_absolute_difference_in_changes_between_members_as_percent_of_their_mean_size": 7.4}}}, {"quantity": "the mean of the two charges' relaxation energies, in eV", "methods_and_checks": ["DFT, in supercells of 120 to 224 sites, with the screened hybrid HSE06, r²SCAN with 1/ε∞ of exact exchange (DD-r²SCAN), the middle-range hybrid HISS and plain r²SCAN. Each has its own band edges and its own curves, along the line between the two charges' minima. A small v is a vacancy. These missed their lab check: 20 in HSE06, mostly in GaN, were too large by 0.17 eV on average (53% of their mean), as an offset and not a factor, though changes within a host were good to 28%."], "members": [{"member": "(+2/+1)", "note": "Its own record has further notes.", "HSE06": 1.12, "DD-r²SCAN": 1.37, "HISS": 1.21, "r²SCAN": 0.96}, {"member": "(+1/0)", "note": "Its own record has further notes.", "HSE06": 1.22, "DD-r²SCAN": 1.29, "HISS": 1.28, "r²SCAN": 1.19}], "agreement": {"margin": 0.03, "all methods": {"on_each_member's_sign": {"disagree": 0}, "on_each_pair's_order": {"agree": 0}}, "DD-r²SCAN against HSE06": {"on_each_member's_sign": {"disagree": 0}, "on_each_pair's_order": {"agree": 0}, "mean_difference": 0.16, "mean_absolute_difference_as_percent_of_the_mean_size": 13.7, "mean_absolute_difference_in_changes_between_members_as_percent_of_their_mean_size": 180.0}, "HISS against HSE06": {"on_each_member's_sign": {"disagree": 0}, "on_each_pair's_order": {"disagree": 0}, "mean_difference": 0.075, "mean_absolute_difference_as_percent_of_the_mean_size": 6.4, "mean_absolute_difference_in_changes_between_members_as_percent_of_their_mean_size": 30.0}, "r²SCAN against HSE06": {"on_each_member's_sign": {"disagree": 0}, "on_each_pair's_order": {"disagree": 0}, "mean_difference": -0.095, "mean_absolute_difference_as_percent_of_the_mean_size": 8.1, "mean_absolute_difference_in_changes_between_members_as_percent_of_their_mean_size": 130.0}}}, {"quantity": "the classical barrier to capturing a hole, in eV, where the level is in the gap and the curves give one under 2.5", "methods_and_checks": ["DFT, in supercells of 120 to 224 sites, with the screened hybrid HSE06, r²SCAN with 1/ε∞ of exact exchange (DD-r²SCAN), the middle-range hybrid HISS and plain r²SCAN. Each has its own band edges and its own curves, along the line between the two charges' minima. A small v is a vacancy. These missed their lab check: half of 16 in HSE06 were 0.12 to 2.3 eV where the measured activation energy is under 0.09, so a high one doesn't show that the real capture is slow."], "members": [{"member": "(+2/+1)", "note": "Its own record has further notes. DD-r²SCAN's rests on an extended curve.", "HSE06": 0.01, "HISS": 0.04}, {"member": "(+1/0)", "note": "Its own record has further notes. HSE06's is not found, as too few points count."}]}]}